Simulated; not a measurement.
{"formula": "Tl2CdSnSe4", "space_group": "I-42m", "property": "relaxed structure and ground state", "method": {"name": "r²SCANh", "program": "dft", "in_general": "The crystal is relaxed with density functional theory in a plane-wave PAW code, using r²SCANh, a hybrid of r²SCAN with a tenth of exact exchange, with spin. DFT starts from a learned potential's guess (PET-MAD or PET-OMat) where that lies near the starting structure, and from the starting structure too where the guess goes far. A few collinear magnetic orders are tried wherever a moment survives, and the relaxation keeps the starting symmetry unless such an order lowers it. All this is at 0 K, for perfectly ordered crystals, without zero-point energy, spin–orbit coupling, a Hubbard U or long-range dispersion forces. Here r²SCAN relaxes each crystal first and searches its magnetic orders. r²SCANh then relaxes it again on a coarser k-mesh, and its energy is corrected to the usual mesh by the change that r²SCAN shows between the two. That leaves an error of about 2 meV per atom in an insulator, and up to 20 in a metal. Where both functionals give a crystal no moments and a gap of over 0.15 eV, and r²SCAN shows that the coarser mesh displaces its structure, that is corrected in the same way.", "caveats": ["Spin–orbit coupling, which is left out, may narrow this gap. In our tests on 202 insulators with thallium, pooled over methods from PBE and r²SCAN to hybrids and G₀W₀, it took 0.15 eV off the gap in the median, and up to 1.0."]}, "structure": {"cell": {"a": 8.155, "c": 6.93}, "sites": [["Tl", "4c", 0, 0.5, 0], ["Cd", "2a", 0, 0, 0], ["Sn", "2b", 0, 0, 0.5], ["Se", "8i", 0.1705, 0.1705, 0.2668]], "relaxed_in": "r²SCANh", "starting_structure": "a calculated one, made by putting other elements into a structure from the Materials Project or the Crystallography Open Database and relaxing it with the learned potential PET-OMat", "before_relaxation": {"space_group": "I-42m", "cell": {"a": 8.253, "c": 7.038}, "sites": [["Tl", "4c", 0, 0.5, 0], ["Cd", "2a", 0, 0, 0], ["Sn", "2b", 0, 0, 0.5], ["Se", "8i", 0.1704, 0.1704, 0.2661]]}}, "values": {"volume_Å3_per_atom": 28.81, "density_g_per_cm3": 6.89, "formation_energy_eV_per_atom": -0.593, "band_gap_eV": 1.47, "least_direct_gap_eV": 1.47, "magnetic_order": "none"}, "notes_on_the_results": {"notes": ["Relaxed Tl₂CdSnSe₄: space group I-42m, 8 atoms in the primitive cell, 28.81 Å³ per atom, 6.89 g/cm³", "Neighbours: Tl has 8 Se (4 at 3.43 and 4 at 3.55 Å) and 2 Tl at 3.47 Å. Cd has 4 Se at 2.70 Å [CdSe₄ tetrahedron, angles 94 to 118°]. Sn has 4 Se at 2.55 Å [SnSe₄ tetrahedron, angles 101 to 114°]. Se has 1 Sn at 2.55 Å, 1 Cd at 2.70 Å (Sn–Se–Cd 83°) and 4 Tl (2 at 3.43 and 2 at 3.55 Å). The shortest Cd–Sn distance is 3.47 Å.", "Formation energy: −0.593 eV per atom, from hcp Tl (space group P6_3/mmc), hcp Cd (space group P6_3/mmc), grey Sn (space group Fd-3m) and trigonal Se (space group P3_121).", "Magnetism: no moments.", "r²SCAN had relaxed the crystal to 28.87 Å³ per atom.", "Band gap (r²SCANh): 1.47 eV, direct, at the zone-boundary point k = (1, 0, 0). Spin–orbit coupling, which is left out, may narrow this gap. In our tests on 202 insulators with thallium, pooled over methods from PBE and r²SCAN to hybrids and G₀W₀, it took 0.15 eV off the gap in the median, and up to 1.0. On this structure r²SCAN's gap is 1.05 eV, and direct. Here k is in the reciprocal axes of the conventional cell."]}, "run_times": {"this_calculation": ["The learned potential PET-MAD, first guess at the structure, which DFT may not use (8 atoms): 13 s on 4 vCPUs (AMD EPYC).", "r²SCAN single point, 3 runs (8 atoms): from 9 s (3×3×3 k-mesh) to 19 s (6×6×6 k-mesh) on 4 vCPUs (AMD EPYC), summing to 38 s.", "r²SCAN relaxation, 2 runs (8 atoms, 5 steps): 9 s (45 k-points) and 48 s (192 k-points) on 4 vCPUs.", "r²SCANh relaxation (8 atoms, 3×3×3 k-mesh, 5 steps): 47 s on 16 vCPUs (AMD EPYC).", "r²SCAN single point with band energies, 2 runs (8 atoms, 45 k-points): 9 s (bands at 3 k-points) and 28 s (bands at 34 k-points) on 4 vCPUs.", "r²SCANh single point with band energies (8 atoms, 4×4×4 k-mesh, bands at 1 k-point): 30 s on 16 vCPUs (AMD EPYC).", "Together these used 30 vCPU-minutes."]}}